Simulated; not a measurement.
{"formula": "K3Ir(CN)6", "space_group": "Pbcn", "property": "band gap under pressure", "method": {"name": "r²SCAN, from cells of slightly less and more volume with the shape and atoms relaxed, at 0 K", "program": "dft", "known_error": "In our tests of r²SCAN on nine mostly stiff crystals without moments, the gap's dE/d ln V was on average 1.0 eV from the measured one and its dE/dP 7 meV per GPa, though a soft crystal's error per GPa can be many times that."}, "notes": ["The slopes leave out spin–orbit coupling, which can change them.", "The remaining notes are on the crystal's structure and ground state.", "The gap in r²SCAN is typically 20 to 30% too narrow, by our tests.", "With spin–orbit coupling a gap in r²SCAN is usually too narrow, so it needn't be nearer the real one than the gap without."], "caution": "Some of these results are doubtful; see the notes after them.", "structure": {"cell": {"a": 10.546, "b": 8.427, "c": 13.593}, "sites": [["K", "4c", 0, 0.1281, 0.25], ["K", "8d", 0.2343, 0.1239, 0.5007], ["Ir", "4c", 0, 0.6241, 0.25], ["C", "8d", 0.0562, 0.2062, 0.8449], ["C", "8d", 0.0569, 0.4569, 0.3464], ["C", "8d", 0.172, 0.3757, 0.6867], ["N", "8d", 0.0883, 0.1055, 0.8978], ["N", "8d", 0.0901, 0.3601, 0.4017], ["N", "8d", 0.2297, 0.1252, 0.1477]], "relaxed_in": "r²SCAN", "starting_structure": "a measured one from the Crystallography Open Database"}, "values": {"gap_slope_with_pressure_meV_per_GPa": -22.7, "gap_slope_with_log_volume_eV": 0.41, "least_direct_gap_slope_with_log_volume_eV": 0.59, "hydrostatic_bulk_modulus_GPa": 17.9}, "ground_state": {"method": "r²SCAN", "program": "dft", "energy_above_hull_meV_per_atom": 0, "band_gap_eV": 5.9, "band_gap_with_spin_orbit_eV": 5.7, "magnetic_order": "none"}, "notes_on_the_results": {"notes": ["With 2% less and more volume (steps of 0.02 in ln V), and the shape and atoms relaxed, the pressure changes by +0.38 and −0.34 GPa, which is a bulk modulus of 17.9 GPa. Each 1% of volume changes a by 0.23%, b by 0.27% and c by 0.49%.", "The r²SCAN gap changes by −8 meV when squeezed and by +8 meV when stretched, so dE/d ln V is 0.41 eV and dE/dP is −22.7 meV per GPa.", "The least direct gap changes by −12 meV when squeezed and by +11 meV when stretched, so its dE/d ln V is 0.59 eV and its dE/dP is −33.0 meV per GPa.", "Its elastic constants didn't settle whether the structure is mechanically stable, and these results are for it with its symmetry kept.", "A slope of under 1 eV in the volume is within the method's error, so even its sign is unsure.", "The remaining notes are on the crystal's structure and ground state.", "The ground state's band edges weren't searched for again with spin–orbit coupling, so its gap with that may be too wide."]}, "run_times": {"this_property": ["r²SCAN relaxation in a fixed cell, 6 runs (64 atoms, 36 k-points): from 48 s (3 steps) to 86 s (4 steps) on 16 vCPUs (Intel Xeon), summing to 6.1 min.", "r²SCAN single point with band energies, 3 runs (64 atoms, 12 k-points, bands at 21 k-points): 16 to 35 s each on 16 vCPUs, summing to 73 s.", "Together these used 1.9 vCPU-hours."]}}